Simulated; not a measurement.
{"formula": "Mn", "space_group": "I-43m", "property": "a calculation that gave no result", "of": {"calculation": "magnetocrystalline anisotropy", "settings": {"functional": "r2SCAN", "self-consistent": false}}, "method": {"name": "magnetocrystalline anisotropy, for the crystal as relaxed in r²SCAN", "program": "dft"}, "notes": ["The remaining notes are on the crystal's structure and ground state.", "A real form can lie above another if it is made at high pressure or temperature. DFT can also misrank two forms, as r²SCAN puts rutile above anatase, and hcp Co above bcc.", "r²SCAN can give a metal moments that are too large, or that the real one lacks, and can choose the wrong order.", "r²SCAN's large moments on Mn made several metals' volumes over 5% too large in our tests."], "caution": "The crystal's structure or ground state is in some doubt; see the notes after the results.", "structure": {"cell": {"a": 9.396}, "sites": [["Mn", "2a", 0, 0, 0], ["Mn", "8c", 0.1697, 0.1697, 0.1697], ["Mn", "24g", 0.0966, 0.0966, 0.7103], ["Mn", "24g", 0.1417, 0.1417, 0.4574]], "relaxed_in": "r²SCAN", "starting_structure": "a measured one from the Crystallography Open Database"}, "ground_state": {"method": "r²SCAN", "program": "dft", "energy_above_hull_meV_per_atom": 119, "magnetic_order": "ferrimagnetic"}, "notes_on_the_results": {"notes": ["The anisotropy is not settled, since the spins' response to spin–orbit coupling comes out unstable. An unstable response may be the method's fault, or the calculated collinear order may be no minimum.", "The remaining notes are on the crystal's structure and ground state.", "Its volume ends 17% larger than in the measured structure from which it began, which is beyond the usual error.", "Another structure of this formula, in space group Im-3m, lies 119 meV per atom below the crystal."]}, "run_times": {"this_calculation": ["r²SCAN single point with force-theorem magnetic anisotropy, stopped by an error, 3 runs (29 atoms, 5×5×5 k-mesh, spin-polarised): 2.5 to 6.2 min each on 16 vCPUs (AMD EPYC), summing to 11 min."]}}